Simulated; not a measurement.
{"formula": "GaP", "space_group": "F-43m", "property": "a dopant's or impurity's charge states, levels and formation energy", "of": {"defect": "Ni on Ga's site"}, "series": ["Guests on Ga's site in GaP (F-43m)", "Ni on Ga's site in different crystals"], "results": {"r²SCAN": {"method": {"name": "r²SCAN supercell at one k-point, searched from several starting structures in PBEsol, corrected for its size, and set against HSE06's band edges, with the energies of the states that are stable or nearly so from a larger supercell of 128 atoms", "program": "VASP 6.6.1 for the supercells and the alignment of the band edges, and our DFT code for the host's permittivities, gap in HSE06 and competing phases, with our own scripts for the search, the relaxations and the size correction", "known_error": "As it's run here, against 45 measured levels of 3d metals on a site (19 in Si or Ge), this method was 0.21 eV off on average, or 17% of the gap (101% at worst), and mostly too high, where guessing mid-gap is 24% off. Any that it didn't find in the gap (8) count as at its edge. That missed our pass mark, since it often mistook the change from one guest to another. As it's run here, 30 levels of 3d metals were 0.19 eV from measured ones on average, or 22% of their mean depth, and mostly too high. Any that it didn't find in the gap (1) count as at its edge. The tests of the method as it's run here weren't blind: the calculation, and our rules for which values count, were refined after results on those cases had been seen, though nothing was fitted to them. With earlier builds and no larger supercell, a blind test passed our mark on 28 levels of Ti to Cu, nearly all in tetrahedral semiconductors, whose depths were 0.18 eV from measured ones on average (21% of the mean depth), though both in gaps of over 3.5 eV were 0.8 eV too high. Formation energies were checked only for 8 interstitial 3d metals in Si, and were 0.43 eV (16%) from measured ones on average, and mostly too low.", "formation_energies": "They are VASP's, all lowered by 0.03 eV, which is our DFT code's difference from it on single points at a charge of −1, each with its own elements. That is because VASP's PAW files here are lighter."}, "values": {"host_band_gap_in_HSE06_eV": 2.26, "stable_charges": [0, -1, -2, -3], "further_charges_may_be_stable": true, "transition_levels": [{"charges": "0/-1", "above_valence_band_eV": 0.66, "below_conduction_band_eV": 1.6}, {"charges": "-1/-2", "above_valence_band_eV": 1.61, "below_conduction_band_eV": 0.64}, {"charges": "-2/-3", "above_valence_band_eV": 2.24, "below_conduction_band_eV": 0.02}], "formation_energy_with_fermi_level_at_valence_band_top_eV": {"0": 1.63, "-1": 2.29, "-2": 3.91, "-3": 6.14}, "formation_energy_with_fermi_level_in_mid_gap_eV": 1.16, "growth_for_these_energies": {"favours_the_defect": "most", "chemical_potentials_from_elements_at_0_K_eV": {"Ni": -0.66, "Ga": -0.74}, "in_equilibrium_with": ["solid NiP₂ from the Materials Project", "solid Ni₅P₄ from the Materials Project"]}, "unpaired_electrons": {"0": 3, "-1": 2, "-2": 1, "-3": 0}, "capture_of_a_carrier": {"charge_before": 0, "captures": "electron", "zero_phonon_line_eV": 1.6, "relaxation_energy_eV": 0.22, "mean_phonon_energy_meV": 28, "huang_rhys_factor": 7.7, "classical_barrier_to_nonradiative_capture_eV": 2.2, "emission_peak_if_radiative_eV": 1.38, "emission_width_at_300_K_eV": 0.26}}, "bader_charges": {"method": "Bader's partition of r²SCAN's density in our DFT code, on VASP's structures and spins, in units of e. They are usually much smaller than formal charges.", "by_the_cell's_charge": {"+1": {"guest": 0.27, "atom_that_it_replaces": 0.92, "nearest_neighbours": [{"element": "P", "count": 4, "mean_charge": -0.69, "in_the_perfect_crystal": -0.92}]}, "0": {"guest": 0.45, "atom_that_it_replaces": 0.92, "nearest_neighbours": [{"element": "P", "count": 4, "mean_charge": -0.8, "in_the_perfect_crystal": -0.92}]}, "−1": {"guest": 0.39, "atom_that_it_replaces": 0.92, "nearest_neighbours": [{"element": "P", "count": 4, "mean_charge": -0.83, "in_the_perfect_crystal": -0.92}]}, "−2": {"guest": 0.21, "atom_that_it_replaces": 0.92, "nearest_neighbours": [{"element": "P", "count": 4, "mean_charge": -0.82, "in_the_perfect_crystal": -0.92}]}, "−3": {"guest": 0.03, "atom_that_it_replaces": 0.92, "nearest_neighbours": [{"element": "P", "count": 4, "mean_charge": -0.8, "in_the_perfect_crystal": -0.92}]}}}, "second_code": {"method": "Our DFT code repeated the stable states in r²SCAN as single points on VASP's structures and spins, with its own PAW files and its own energies of the elements. It then searched each for a lower electronic state, with the spin free and the atoms held. The structures, the band edges, any change in a larger supercell and any hydrogen-like estimate are taken from the first calculation, so those aren't checked.", "levels_above_valence_band": {"(0/−1)": {"VASP_eV": 0.66, "dft_eV": 0.65, "difference_as_percent_of_the_gap": -0.5}, "(−1/−2)": {"VASP_eV": 1.61, "dft_eV": 1.61, "difference_as_percent_of_the_gap": -0.1}, "(−2/−3)": {"VASP_eV": 2.24, "dft_eV": 2.24, "difference_as_percent_of_the_gap": 0.0}}, "formation_energy_from_the_elements_in_mid_gap": {"VASP_eV": 1.28, "dft_eV": 1.25, "difference_as_percent": -2.3}, "search_by_charge": {"+1": "It found no state more than 0.05 eV lower.", "0": "It found no state more than 0.05 eV lower.", "−1": "It found no state more than 0.05 eV lower.", "−2": "It found no state more than 0.05 eV lower.", "−3": "It found no state more than 0.05 eV lower."}}, "g0w0": {"method": "Our DFT code ran G₀W₀ from r²SCAN, without spin–orbit coupling, on the host's own cell, with a k-mesh of 4×4×4, and on the defect's closed shells, with the supercell's 54 sites and one k-point. A closed shell's quasiparticle gives the level with the atoms held, and our own code corrects that for the cell's size, taking its charge as a point. VASP's energy of the relaxation that follows is added where an electron leaves, and subtracted where one arrives. A level that takes several electrons at once is the mean of its steps. These levels weren't converged in the cell's size or checked against measurements, and a d or f level can depend strongly on the functional from which G₀W₀ starts.", "host's_gap_eV": 2.4, "levels": {"(−2/−3)": {"r²SCAN's_level_as_percent_of_HSE06's_gap": 99, "G₀W₀'s_level_above_its_valence_band_eV": 2.46, "as_percent_of_its_gap": 102, "steps": [{"from_charge": -3, "to_charge": -2, "G₀W₀'s_level_with_the_atoms_held_eV": 2.36, "r²SCAN's_relaxation_energy_eV": 0.16, "change_in_a_larger_supercell_eV": -0.06}]}}}}, "HSE06": {"method": {"name": "HSE06 supercell at one k-point, with the atoms relaxed from where r²SCAN left them after a search in PBEsol, and corrected for its size, with r²SCAN's changes of energy in a larger supercell of 128 atoms", "program": "Our DFT code, after the semilocal runs in VASP 6.6.1, with our own scripts for the search, the relaxations and the size correction", "known_error": "As it's run here, against 45 measured levels of 3d metals on a site (19 in Si or Ge), this method was 0.18 eV off on average, or 16% of the gap (101% at worst), where guessing mid-gap is 24% off. Any that it didn't find in the gap (7) count as at its edge. That missed our pass mark, since it often mistook the change from one guest to another. As it's run here, 30 levels of 3d metals were 0.18 eV from measured ones on average, or 21% of their mean depth. Any that it didn't find in the gap (5) count as at its edge. The tests of the method as it's run here weren't blind: the calculation, and our rules for which values count, were refined after results on those cases had been seen, though nothing was fitted to them."}, "values": {"host_band_gap_eV": 2.26, "stable_charges": [0, -1, -2], "transition_levels": [{"charges": "0/-1", "above_valence_band_eV": 0.4, "below_conduction_band_eV": 1.86}, {"charges": "-1/-2", "above_valence_band_eV": 1.68, "below_conduction_band_eV": 0.58}], "capture_of_a_carrier": {"charge_before": -2, "captures": "hole", "zero_phonon_line_eV": 1.68, "relaxation_energy_eV": 0.16, "mean_phonon_energy_meV": 29, "huang_rhys_factor": 5.5, "classical_barrier_to_nonradiative_capture_eV": 3.63, "emission_peak_if_radiative_eV": 1.52, "emission_width_at_300_K_eV": 0.22}}}, "DD-RSH-CAM": {"method": {"name": "DD-RSH-CAM supercell at one k-point, with the atoms relaxed from where r²SCAN left them after a search in PBEsol, and corrected for its size, with r²SCAN's changes of energy in a larger supercell of 128 atoms", "program": "Our DFT code, after the semilocal runs in VASP 6.6.1, with our own scripts for the search, the relaxations and the size correction", "known_error": "As it's run here, against 42 measured levels of 3d metals on a site (19 in Si or Ge), this method was 0.23 eV off on average, or 19% of the gap (89% at worst), where guessing mid-gap is 24% off. Any that it didn't find in the gap (7) count as at its edge. That missed our pass mark, since it often mistook the change from one guest to another. It gave no value for 3 more. As it's run here, 27 levels of 3d metals were 0.44 eV from measured ones on average, or 51% of their mean depth. We count that as a miss. Any that it didn't find in the gap (7) count as at its edge. It gave no value for 3 more, which may be the harder ones. The tests of the method as it's run here weren't blind: the calculation, and our rules for which values count, were refined after results on those cases had been seen, though nothing was fitted to them."}, "values": {"host_band_gap_eV": 2.31, "stable_charges": [0, -1], "transition_levels": [{"charges": "0/-1", "above_valence_band_eV": 0.43, "below_conduction_band_eV": 1.88, "doubt": "Its hole may be widely spread, which in so small a cell makes it too deep"}]}}}, "agreement": "The functionals r²SCAN, HSE06 and DD-RSH-CAM agree that this defect can turn negative (an acceptor level), but not on its charges: in r²SCAN it is stable at a charge of 0, −1, −2 and −3; in HSE06 at 0, −1 and −2; in DD-RSH-CAM at 0 and −1. A level counts here however deep it is, and needn't dope the crystal. Further charges may be stable in r²SCAN. Of the levels that can be compared, (0/−1) differs most: r²SCAN, HSE06 and DD-RSH-CAM put it 29%, 18% and 19% of the way up their gaps, and differ by 11% of the gap. These results aren't independent: the hybrids start from r²SCAN's structures and spins, or from each other's, and try no other charge, and r²SCAN takes HSE06's band edges. At a charge of +1 their spins differ, with a net moment of 0 μB in r²SCAN, 2 μB in HSE06 and 0 μB in DD-RSH-CAM. At a charge of 0 their spins differ, with a net moment of 3 μB in r²SCAN, 3 μB in HSE06 and 1 μB in DD-RSH-CAM.", "formation_energy_from_the_elements_in_mid_gap": {"about": "The guest comes from its element at 0 K, and any atom that it replaces returns to its own, so no compound limits their chemical potentials. The Fermi level is in the middle of HSE06's gap, and each method has its own lowest charge there. The elements have r²SCAN's structures and magnetic orders in each method, but for weak moments and moves worth under 0.05 eV, and any change that r²SCAN found in a larger supercell is added in each. Unless it's noted otherwise, the r²SCAN and rev-vdW-DF2 values are VASP's, shifted by our DFT code's difference from it on single points in r²SCAN. The HSE06 value comes from the same code and supercells as its levels, with no dispersion forces. The rev-vdW-DF2 value comes from single points in VASP on r²SCAN's structures and spins, at each charge within 0.5 eV of the lowest in r²SCAN. HSE06's and rev-vdW-DF2's formation energies haven't been checked against measurements. HSE06's value rests on elemental Ni, and a hybrid is poorly suited to a magnetic metal.", "r²SCAN": {"program": "VASP, shifted towards our DFT code", "charge": -1, "energy_eV": 1.25}, "HSE06": {"program": "our DFT code", "charge": -1, "energy_eV": 0.93, "by_charge_with_fermi_level_at_valence_band_top_eV": {"0": 1.66, "−1": 2.06, "−2": 3.74}}, "rev-vdW-DF2": {"program": "VASP, shifted towards our DFT code", "charge": -1, "energy_eV": 1.17}, "agreement": {"on_the_sign": "they agree", "spread_eV": 0.32, "spread_as_percent_of_the_mean_size": 29}}, "explaining_quantities": {"about": "These are for the first supercell, and the charges that came out stable, except those whose energy is only an estimate. Each functional relaxes from the last one's structure, and stops once it's predicted to gain under 8 meV more (16 in r²SCAN, after its first step), so distances may be a few hundredths of an Å off its own minimum, or still the last one's. One k-point can split bonds that should be equal, by as much as 6% for a soft centre in a narrow gap, and so a splitting of that size doesn't show a real distortion. A guest's move off its site may be false too. Orbitals are Kohn–Sham ones at the supercell's one k-point, which misses the band edges, and count from that functional's own valence-band top with no correction for the cell's charge, so they aren't transition levels. The nearest atoms needn't all be bonded.", "host_band_edges_on_r²SCAN's_structure_with_the_mean_potentials_aligned": {"r²SCAN": {"valence_band_top_eV": 0.0, "conduction_band_bottom_eV": 1.85}, "HSE06": {"valence_band_top_eV": -0.25, "conduction_band_bottom_eV": 2.01}}, "host_static_permittivity_in_r²SCAN_principal_values": [11.4, 11.4, 11.4], "r²SCAN": {"moments_and_shares": "within VASP's atomic spheres", "nearest_atoms_of_the_replaced_atom_Å": {"P": [2.36, 2.36, 2.36, 2.36]}, "by_charge": {"+1": {"is_settled": false, "nearest_atoms_Å": {"P": [2.18, 2.19, 2.25, 2.25]}, "guest_off_its_site_Å": 0.13, "largest_move_of_a_host_atom_Å": 0.2, "the_cell's_moment_μB": 0, "highest_filled_orbital": {"eV": -0.36, "percent_on_the_guest": 31}, "lowest_empty_orbital": {"eV": 0.23, "percent_on_the_guest": 45}}, "0": {"nearest_atoms_Å": {"P": [2.26, 2.26, 2.27, 2.27]}, "guest_off_its_site_Å": 0.06, "largest_move_of_a_host_atom_Å": 0.14, "the_cell's_moment_μB": 3, "moment_on_the_guest_μB": 1.27, "highest_filled_orbital": {"eV": 0.11, "percent_on_the_guest": 13}, "lowest_empty_orbital": {"eV": 0.39, "percent_on_the_guest": 65}}, "-1": {"nearest_atoms_Å": {"P": [2.23, 2.23, 2.26, 2.26]}, "guest_off_its_site_Å": 0.1, "largest_move_of_a_host_atom_Å": 0.16, "the_cell's_moment_μB": 2, "moment_on_the_guest_μB": 1.08, "highest_filled_orbital": {"eV": 0.24, "percent_on_the_guest": 19}, "lowest_empty_orbital": {"eV": 0.97, "percent_on_the_guest": 68}}, "-2": {"nearest_atoms_Å": {"P": [2.2, 2.2, 2.21, 2.22]}, "guest_off_its_site_Å": 0.03, "largest_move_of_a_host_atom_Å": 0.17, "the_cell's_moment_μB": 1, "moment_on_the_guest_μB": 0.61, "highest_filled_orbital": {"eV": 0.9, "percent_on_the_guest": 68}, "lowest_empty_orbital": {"eV": 1.51, "percent_on_the_guest": 67}}, "-3": {"nearest_atoms_Å": {"P": [2.15, 2.16, 2.17, 2.17]}, "guest_off_its_site_Å": 0.02, "largest_move_of_a_host_atom_Å": 0.23, "the_cell's_moment_μB": 0, "highest_filled_orbital": {"eV": 1.29, "percent_on_the_guest": 62}, "lowest_empty_orbital": {"eV": 2.34, "percent_on_the_guest": 3}}}}, "HSE06": {"moments_and_shares": "Hirshfeld's and Voronoi's, in our DFT code", "nearest_atoms_of_the_replaced_atom_Å": {"P": [2.36, 2.36, 2.36, 2.36]}, "by_charge": {"0": {"nearest_atoms_Å": {"P": [2.28, 2.28, 2.29, 2.29]}, "guest_off_its_site_Å": 0.08, "largest_move_of_a_host_atom_Å": 0.13, "the_cell's_moment_μB": 3, "moment_on_the_guest_μB": 1.55, "highest_filled_orbital": {"eV": -0.06, "percent_on_the_guest": 4}, "lowest_empty_orbital": {"eV": 0.8, "percent_on_the_guest": 25}}, "-1": {"nearest_atoms_Å": {"P": [2.29, 2.3, 2.32, 2.32]}, "guest_off_its_site_Å": 0.11, "largest_move_of_a_host_atom_Å": 0.1, "the_cell's_moment_μB": 2, "moment_on_the_guest_μB": 1.45, "highest_filled_orbital": {"eV": 0.03, "percent_on_the_guest": 5}, "lowest_empty_orbital": {"eV": 2.0, "percent_on_the_guest": 59}}, "-2": {"nearest_atoms_Å": {"P": [2.25, 2.25, 2.27, 2.28]}, "guest_off_its_site_Å": 0.05, "largest_move_of_a_host_atom_Å": 0.12, "the_cell's_moment_μB": 1, "moment_on_the_guest_μB": 0.87, "highest_filled_orbital": {"eV": 0.58, "percent_on_the_guest": 44}, "lowest_empty_orbital": {"eV": 2.76, "percent_on_the_guest": 1}}}}, "DD-RSH-CAM": {"moments_and_shares": "Hirshfeld's and Voronoi's, in our DFT code", "nearest_atoms_of_the_replaced_atom_Å": {"P": [2.36, 2.36, 2.36, 2.36]}, "by_charge": {"0": {"nearest_atoms_Å": {"P": [2.34, 2.34, 2.38, 2.38]}, "guest_off_its_site_Å": 0.1, "largest_move_of_a_host_atom_Å": 0.06, "the_cell's_moment_μB": 1, "moment_on_the_guest_μB": 1.78, "highest_filled_orbital": {"eV": -0.19, "percent_on_the_guest": 2}, "lowest_empty_orbital": {"eV": 0.47, "percent_on_the_guest": 4}}, "-1": {"nearest_atoms_Å": {"P": [2.34, 2.35, 2.37, 2.37]}, "guest_off_its_site_Å": 0.1, "largest_move_of_a_host_atom_Å": 0.06, "the_cell's_moment_μB": 2, "moment_on_the_guest_μB": 1.82, "highest_filled_orbital": {"eV": -0.01, "percent_on_the_guest": 3}, "lowest_empty_orbital": {"eV": 2.79, "percent_on_the_guest": 2}}}}}, "structure": {"host": {"relaxed_in": "r²SCAN", "relaxed_by": "our DFT code", "cell": {"a": 5.452}, "sites": [["Ga", "4a", 0, 0, 0], ["P", "4c", 0.25, 0.25, 0.25]], "starting_structure": "a measured one from the Crystallography Open Database"}, "defect_in_r²SCAN": {"supercell_vectors_Å": [[-8.178, 0.0, 8.178], [0.0, 8.178, 8.178], [-8.178, 8.178, 0.0]], "the_16_nearest_atoms_from_the_guest_by_charge_Å": {"+1, not settled": [["P", 1.35, 1.04, 1.36], ["P", -1.35, 1.06, -1.36], ["P", -1.26, -1.35, 1.27], ["P", 1.27, -1.35, -1.27], ["Ga", 0.0, 2.56, 2.72], ["Ga", 2.72, 2.56, 0.0], ["Ga", -2.73, 2.56, -0.02], ["Ga", -0.02, 2.56, -2.73], ["Ga", 2.71, -0.08, -2.73], ["Ga", -2.73, -0.08, 2.72], ["Ga", -2.7, -2.78, -0.02], ["Ga", 2.71, -2.78, 0.01], ["Ga", -0.01, -2.78, -2.71], ["Ga", 0.01, -2.78, 2.71], ["Ga", -2.77, -0.13, -2.77], ["Ga", 2.77, -0.14, 2.77]], "0": [["P", -1.28, 1.34, -1.28], ["P", 1.28, 1.35, 1.28], ["P", 1.33, -1.26, -1.34], ["P", -1.34, -1.26, 1.33], ["Ga", -0.01, -2.65, 2.72], ["Ga", 2.72, -2.65, -0.01], ["Ga", 0.0, -2.65, -2.72], ["Ga", -2.73, -2.65, -0.01], ["Ga", 2.7, 0.08, 2.7], ["Ga", -2.71, 0.07, -2.71], ["Ga", -2.73, 0.07, 2.72], ["Ga", 2.72, 0.07, -2.73], ["Ga", -0.01, 2.77, 2.7], ["Ga", 2.7, 2.77, -0.01], ["Ga", 0.0, 2.77, -2.7], ["Ga", -2.7, 2.77, 0.0]], "-1": [["P", 1.35, 1.16, 1.35], ["P", -1.34, 1.17, -1.34], ["P", -1.26, -1.37, 1.28], ["P", 1.29, -1.37, -1.26], ["Ga", -2.71, 2.59, -0.03], ["Ga", 0.04, 2.59, 2.71], ["Ga", 2.72, 2.59, 0.03], ["Ga", -0.03, 2.6, -2.71], ["Ga", -2.69, -0.11, 2.7], ["Ga", 2.7, -0.11, -2.69], ["Ga", -2.73, -0.08, -2.73], ["Ga", -2.69, -2.77, 0.02], ["Ga", 0.02, -2.77, -2.69], ["Ga", 2.74, -0.09, 2.74], ["Ga", 2.7, -2.78, -0.01], ["Ga", -0.01, -2.78, 2.7]], "-2": [["P", -1.28, 1.24, -1.29], ["P", 1.28, 1.25, 1.28], ["P", -1.25, -1.33, 1.25], ["P", 1.25, -1.33, -1.26], ["Ga", -2.67, -0.06, 2.66], ["Ga", 2.66, -0.06, -2.67], ["Ga", -2.68, 2.67, -0.06], ["Ga", 0.05, 2.67, 2.68], ["Ga", 2.68, 2.67, 0.05], ["Ga", -0.06, 2.67, -2.69], ["Ga", 2.68, 0.03, 2.68], ["Ga", -2.68, 0.03, -2.7], ["Ga", -0.04, -2.73, 2.68], ["Ga", 2.68, -2.73, -0.05], ["Ga", -2.69, -2.73, 0.03], ["Ga", 0.04, -2.73, -2.69]], "-3": [["P", -1.24, 1.25, -1.24], ["P", 1.24, 1.26, 1.24], ["P", 1.26, -1.23, -1.27], ["P", -1.27, -1.23, 1.26], ["Ga", -0.09, -2.65, 2.67], ["Ga", 2.67, -2.65, -0.09], ["Ga", 2.66, 0.1, 2.66], ["Ga", 0.07, -2.65, -2.68], ["Ga", -2.68, -2.65, 0.07], ["Ga", -2.67, 0.1, -2.67], ["Ga", -0.07, 2.69, -2.67], ["Ga", -2.67, 2.69, -0.07], ["Ga", 0.07, 2.69, 2.67], ["Ga", 2.67, 2.69, 0.07], ["Ga", 2.69, -0.04, -2.69], ["Ga", -2.69, -0.04, 2.69]]}}}, "notes": {"on all the methods": ["Charges from +1 to −3 were calculated, in a supercell of 54 atoms whose images lie 11.6 Å apart. There, at one mean-value k-point, away from Γ, VASP relaxed 42 defect structures with PBEsol, and then, with r²SCAN, the best at each charge that the defect held. A relaxation stops, often at its first step in the second functional, once it is predicted to gain under 4 meV more in the first or 8 meV in the second (16 after its first step), and that gain is counted. One that runs out of steps may have up to 50 meV left. The size correction (after Kumagai and Oba) uses a static permittivity of 11.4. Of the structures in PBEsol, 20 began from random distortions, at charges of +1, 0, −1, −2 and −3. Where PBEsol left other forms near the best there, the lowest few were relaxed in r²SCAN too. That stage found no clearly lower state that is counted.", "Only the nearest neighbours are listed, so longer bonds may be left out.", "Every value leaves out spin–orbit coupling, which in r²SCAN narrows the host's gap by 0.03 eV (1%).", "The host was relaxed with its symmetry kept. On a coarser k-mesh that both codes took, VASP's gap with the supercell's PAW files differs from our DFT code's in HSE06 by +0.000 eV (+0.0%), and in DD-RSH-CAM by +0.011 eV (+0.5%).", "DD-RSH-CAM's share of exact exchange comes from the electronic permittivity in r²SCAN, and wasn't made self-consistent. Fitted to the screening in the random-phase approximation on r²SCAN's bands, its inverse range is 1.25 Å⁻¹.", "The search can still miss a lower structure. In 91 settled defects of a random sample, twelve further random starting structures at each charge that they held lowered the least energy at some Fermi level by over 0.1 eV in 11, in r²SCAN's first supercell. The median of those falls was 0.4 eV (17% of the gap), and the largest 1.9 eV. Counting unstable charges too, 27 of 424 states fell by over 0.1 eV. This record's values include no such further random structures.", "To scale any error here, 0.1 eV is 4.4% of this crystal's gap in HSE06. The tests and other runs of ours that the methods' notes cite mostly used earlier builds of the programs."], "on r²SCAN": ["Aligned by the mean electrostatic potential, HSE06's valence-band top lies 0.25 eV below r²SCAN's, and its conduction-band bottom 0.16 eV above r²SCAN's, whose gap is 1.85 eV with the supercell's settings. Unless it is said below, a deep level stays put while those edges move, so its depth changes by that edge's shift.", "With r²SCAN, VASP also relaxed the states that are stable or nearly so in a larger supercell, of 128 atoms whose images lie 15.4 Å apart, and corrected them likewise. That changed their energies by +0.11 eV at +1, −0.02 eV at 0, +0.07 eV at −1, +0.09 eV at −2 and +0.03 eV at −3. The results include those changes, while the structures and the relaxation that follows a capture are the first cell's. Any other charge takes the change of the nearest one that was repeated. Counting from the valence-band top, the first cell alone gave (+1/0) at 0.18 eV; (0/−1) at 0.57 eV; (−1/−2) at 1.59 eV. Not all of that is settled. A still larger cell might move (+1/0) by up to as much again, either way.", "At a charge of −1, with two unpaired electrons and 69% of the atoms' spin on one Ni, it has 4 P at 2.23 to 2.26 Å, where Ga had 4 P at 2.36 Å. At a charge of −2, with one unpaired electron and 72% of the atoms' spin on one Ni, it has 4 P at 2.21 Å, where Ga had 4 P at 2.36 Å. At a charge of 0, with three unpaired electrons and 58% of the atoms' spin on one Ni, it has 4 P at 2.26 Å, where Ga had 4 P at 2.36 Å. At a charge of +1, it has 4 P at 2.18 to 2.25 Å, where Ga had 4 P at 2.36 Å. At a charge of −3, it has 4 P at 2.16 Å, where Ga had 4 P at 2.36 Å.", "At a charge of 0 the defect can capture an electron from the conduction-band bottom, which frees 1.60 eV. The atoms then move, by 2.1 amu^½ Å in mass-weighted distance, and give 0.22 eV to phonons, so the emission peaks at 1.38 eV. Of that relaxation, 0.03 eV is the correction for the cell's size, mostly for the ions' polarisation beyond it. The motion and its forces are only those within the cell. By the forces that set off that motion, the phonons' mean energy is 28 meV, and so the Huang–Rhys factor is 7.7. That makes the band 0.19 eV wide at half its height in the cold, and 0.26 eV at 300 K. The two states' parabolas cross 2.2 eV up, which is the classical barrier to capture without light. Any error in HSE06's gap passes into these energies. Stiff modes rule the phonons' mean energy, so the Huang–Rhys factor is a lower bound. This isn't the light of a transition within Ni's own d or f shells, which wasn't calculated. In our tests of an earlier version of this method in GaN, emission peaks were 0.15 to 0.9 eV too low, or 4 to 26% of its gap.", "Where Ni has a partly filled d or f shell, its levels are less sure, since r²SCAN misplaces such a shell. That near the conduction-band bottom, and at so high a charge, (−2/−3) may not lie in the gap at all, given the error of the correction for the cell's size.", "The energy at a charge of +1 turns on whether one of its orbitals shifts with a band edge from r²SCAN to HSE06, so neither that nor its levels are settled. Whether a charge more positive than 0 is stable isn't known, since that turns on an energy that this method can't give.", "These numbers aren't settled, and are only for information. With the Fermi level at the valence-band top, the formation energy came out at 1.59 eV at a charge of +1. Counted from the valence-band top, the runs put the level (+1/0) at 0.04 eV.", "With the Fermi level less than 0.31 eV below the conduction-band bottom its energy is below zero, so it would form until it had pushed the Fermi level back.", "The level (−2/−3) lies inside r²SCAN's own conduction band, and would leave the gap if it moved with that edge to HSE06's.", "The chemical potentials rest on energies at 0 K in r²SCAN, by our DFT code, of the elements, the host and any competing phases, each relaxed within its symmetry and searched for lower magnetic states in small cells. Those phases were picked from lists of known and predicted crystals by earlier calculations and learned potentials' estimates, so one may have been missed. Unmeasured cells that seem to be only the host with a little of the guest weren't counted."], "on HSE06": ["Our DFT code then relaxed the perfect cell and eight of the defect's structures in HSE06, on the same lattice. The perfect cell's atoms hardly moved. The valence-band top is the perfect cell's highest level, moved by HSE06's step from its k-point to the true top, and the gap of 2.3 eV is HSE06's by our DFT code.", "At each structure's end our DFT code searched for a lower electronic state, with the net spin free. The atoms were held in that search, so it can miss a state that is lower only once they have moved. At a charge of 0 that search, which begins afresh, ended 0.16 eV higher, so it says little of the state that counts.", "With r²SCAN, VASP also relaxed the states that are stable or nearly so in a larger supercell, of 128 atoms whose images lie 15.4 Å apart, and corrected them likewise. That changed their energies by +0.11 eV at +1, −0.02 eV at 0, +0.07 eV at −1, +0.09 eV at −2 and +0.03 eV at −3. HSE06 wasn't run in that cell, and its energies at those charges are given the same changes. A still larger cell might move a level by up to as much again, either way. Any other charge takes the change of the nearest one that was repeated.", "As the Fermi level rises through the gap, the defect's charge goes from 0 to −1, then −2. (0/−1) lies 0.40 eV above the valence-band top and 1.86 eV below the conduction-band bottom. (−1/−2) lies 1.68 eV above the valence-band top and 0.58 eV below the conduction-band bottom. No positive state was found to be stable in the gap (though the crossing (+1/0) lies only 0.15 eV inside the valence band).", "Counting from the valence-band top, the study from r²SCAN's energies, in the same gap, has (+1/0) at 0.04 eV; (0/−1) at 0.66 eV; (−1/−2) at 1.61 eV; (−2/−3) at 2.24 eV. Not all of that study's levels are settled.", "At a charge of −1, with two unpaired electrons and 72% of the atoms' spin on one Ni, it has 4 P at 2.29 to 2.32 Å, where Ga had 4 P at 2.36 Å. At a charge of 0, with three unpaired electrons and 52% of the atoms' spin on one Ni, it has 4 P at 2.29 Å, where Ga had 4 P at 2.36 Å. At a charge of −2, with one unpaired electron and 86% of the atoms' spin on one Ni, it has 4 P at 2.25 to 2.28 Å, where Ga had 4 P at 2.36 Å.", "The defect's own relaxation in HSE06 gained 0.04 eV at +1, 0.03 eV at 0, 0.07 eV at −1, 0.07 eV at −2 and 0.01 eV at −3.", "At a charge of −2 the defect can capture a hole from the valence-band top, which frees 1.68 eV. The atoms then move, by 1.7 amu^½ Å in mass-weighted distance, and give 0.16 eV to phonons, so the emission peaks at 1.52 eV. Of that relaxation, 0.03 eV is the correction for the cell's size, mostly for the ions' polarisation beyond it. The motion and its forces are only those within the cell. By the forces that set off that motion, the phonons' mean energy is 29 meV, and so the Huang–Rhys factor is 5.5. That makes the band 0.16 eV wide at half its height in the cold, and 0.22 eV at 300 K. The two states' parabolas cross 3.6 eV up, which is the classical barrier to capture without light. Any error in HSE06's gap passes into these energies. Stiff modes rule the phonons' mean energy, so the Huang–Rhys factor is a lower bound. This isn't the light of a transition within Ni's own d or f shells, which wasn't calculated. This hybrid's light, as it's calculated here, wasn't checked against measurement.", "Where Ni has a partly filled d or f shell, its levels are less sure, since its starting structures and spins come from semilocal functionals, and a hybrid too can misplace such a shell."], "on DD-RSH-CAM": ["Our DFT code then relaxed the perfect cell and eight of the defect's structures in DD-RSH-CAM, on the same lattice. The perfect cell's atoms hardly moved. The valence-band top is the perfect cell's highest level, moved by DD-RSH-CAM's step from its k-point to the true top, and the gap of 2.3 eV is DD-RSH-CAM's by our DFT code. DD-RSH-CAM's share of exact exchange falls from 100% at short range to 11% at long range, which is the inverse of the crystal's electronic permittivity, and is half way between at 0.4 Å.", "A carrier is widely spread in the hybrid. In so small a cell such a hole's exchange with itself and the size correction tend to make its level too deep, and it may really be shallow.", "At each structure's end our DFT code searched for a lower electronic state, with the net spin free. The atoms were held in that search, so it can miss a state that is lower only once they have moved. At a charge of +1 it found a state 1.71 eV lower, with a net moment of 2.0 μB, which isn't counted, since a carrier is in a band or a wide orbital there, which gains too much by exchange with itself in so small a cell. At a charge of −3 it found a state 0.41 eV lower, with a net moment of 0.0 μB, which isn't counted, since a carrier is in a band or a wide orbital there, which gains too much by exchange with itself in so small a cell.", "With r²SCAN, VASP also relaxed the states that are stable or nearly so in a larger supercell, of 128 atoms whose images lie 15.4 Å apart, and corrected them likewise. That changed their energies by +0.11 eV at +1, −0.02 eV at 0, +0.07 eV at −1, +0.09 eV at −2 and +0.03 eV at −3. DD-RSH-CAM wasn't run in that cell, and its energies at those charges are given the same changes. A still larger cell might move a level by up to as much again, either way. Any other charge takes the change of the nearest one that was repeated.", "As the Fermi level rises through the gap, the defect's charge goes from 0 to −1. (0/−1) lies 0.43 eV above the valence-band top and 1.88 eV below the conduction-band bottom. No positive state was found to be stable in the gap.", "Counting from the valence-band top, the study from r²SCAN's energies, in HSE06's gap of 2.3 eV, has (+1/0) at 0.04 eV; (0/−1) at 0.66 eV; (−1/−2) at 1.61 eV; (−2/−3) at 2.24 eV. That puts (+1/0) 2.22 eV, (0/−1) 1.60 eV, (−1/−2) 0.65 eV and (−2/−3) 0.02 eV below HSE06's conduction-band bottom. Not all of that study's levels are settled.", "At a charge of −1, with two unpaired electrons and 91% of the atoms' spin on one Ni, it has 4 P at 2.36 Å, where Ga had 4 P at 2.36 Å. At a charge of 0, with one unpaired electron and 70% of the atoms' spin on one Ni, it has 4 P at 2.34 to 2.38 Å, where Ga had 4 P at 2.36 Å.", "The defect's own relaxation in DD-RSH-CAM gained 0.19 eV at +1, 0.43 eV at 0, 0.31 eV at −1, 0.18 eV at −2 and 0.01 eV at −3. At a charge of 0 a carrier has a wide orbital, which in so small a cell gains up to 0.19 eV too much by exchange with itself, so it may be bound that much less.", "The following capture's numbers are only for information, and aren't settled, since a carrier has a wide orbital, which so small a cell confines. At a charge of 0 the defect can capture an electron from the conduction-band bottom, which frees 1.88 eV. The atoms then move, by 0.8 amu^½ Å in mass-weighted distance, and give 0.07 eV to phonons, so the emission peaks at 1.81 eV. Of that relaxation, 0.03 eV is the correction for the cell's size, mostly for the ions' polarisation beyond it. The motion and its forces are only those within the cell. They relax too little within the cell for the phonons' energy to be told from noise, but by a classical estimate the band is 0.14 eV wide at half its height at 300 K. As it came, that energy is 38 meV, for a Huang–Rhys factor of 1.8, which is only for information. The two states' parabolas cross 11.9 eV up, which is the classical barrier to capture without light. Any error in DD-RSH-CAM's gap passes into these energies.", "Where Ni has a partly filled d or f shell, its levels are less sure, since its starting structures and spins come from semilocal functionals, and a hybrid too can misplace such a shell."]}, "run_times": ["HSE06 single point, with a search for lower states, in our DFT code (54 atoms): 12 s on one H200.", "HSE06 relaxation, with a search for lower states, in our DFT code (54 atoms): 13 s on one H200.", "HSE06 band edges of the host in our DFT code (2 atoms): 6 s on 16 vCPUs (AMD EPYC).", "HSE06 relaxation, with a search for lower states, in our DFT code, 8 runs (54 atoms): 222 to 1,293 s each on 8 vCPUs (AMD EPYC, Intel Xeon).", "DD-RSH-CAM single point, with a search for lower states, in our DFT code (54 atoms): 22 s on one H200.", "DD-RSH-CAM relaxation, with a search for lower states, in our DFT code (54 atoms): 11 s on one H200.", "DD-RSH-CAM band edges of the host in our DFT code (2 atoms): 7 s on 16 vCPUs (AMD EPYC).", "DD-RSH-CAM relaxation, with a search for lower states, in our DFT code, 8 runs (54 atoms): 1,672 to 5,758 s each on 8 vCPUs (AMD EPYC, Intel Xeon).", "HSE06 single point, with a search for lower states, in our DFT code (54 atoms): 910 s on 8 vCPUs (Intel Xeon).", "DD-RSH-CAM single point, with a search for lower states, in our DFT code (54 atoms): 1,767 s on 8 vCPUs (Intel Xeon).", "HSE06 single point of a reference in our DFT code, 2 runs (1 to 4 atoms): 24 to 94 s each on 8 vCPUs (AMD EPYC).", "r²SCAN single point, with a search for lower states, in our DFT code, 6 runs (54 atoms): 99 to 309 s each on 8 vCPUs (Intel Xeon).", "r²SCAN single point of a reference in our DFT code, 2 runs (1 to 4 atoms): 4 to 5 s each on 8 vCPUs (AMD EPYC).", "G₀W₀ of the host in our DFT code (2 atoms): 23 s on 16 vCPUs (Intel Xeon).", "G₀W₀ of a doped supercell in our DFT code (54 atoms): 55 s on 16 vCPUs (Intel Xeon)."]}